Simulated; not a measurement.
{"subject": "Segregation of Ti in place of Si to the (103)[010] symmetric tilt boundary of WSi2 (C11b)", "series": ["Guests in place of Si at the (103)[010] symmetric tilt boundary of WSi2 (C11b), in which the guest changes", "Ti in place of Si at the grain boundaries of WSi2 (C11b), in which the boundary changes"], "method": "Plane-wave PAW r²SCAN, at a cutoff of 360 eV, with no spin–orbit coupling, zero-point energy or entropy. The periodic cell has 210 sites and one guest for every 1.00 nm² of the boundary, 10.1 Å from its images. Its size is fixed, and its second boundary, whose atoms are held, is 14.2 Å away. The learned potential PET-MAD proposed forms at the boundary from 36 starts. r²SCAN relaxed 4 of those forms, mostly the likeliest to be lowest. The perfect crystal, in a cell of 81 sites, was searched likewise. Throughout, the perfect crystal included, the guest replaces one Si atom. It may prefer another sort of site, which isn't compared here. A guest beside a vacancy wasn't tried, and a large one may lie lower there. Relaxations ran to 0.015 eV/Å, looser than the program's default, on 4 k-points with a Gaussian smearing of 0.25 eV. Each energy is a single point on 19 k-points, at a smearing of 0.15 eV, with a search for lower electronic states, extrapolated to no smearing. In those the program solves a few k-points and interpolates to the rest, which isn't its default, and the search's trials take a coarser mesh. The other cells' meshes are about as dense. The other methods are such single points on r²SCAN's lowest structures, scaled to their own volume of WSi2: PBEsol (330 eV, lengths × 0.9988) and RPBE (330 eV, lengths × 1.011). Neighbours are an element's atoms up to 1.25 times as far as its nearest. A segregation energy is a form's energy less that of the guest's lowest form in the perfect crystal, so a negative one means that the boundary binds it. The perfect crystal's lowest form was also relaxed in r²SCAN in a cell of 432 sites. That changes its lowest energy by -0.03 eV in r²SCAN, -0.02 eV in PBEsol and -0.02 eV in RPBE, and the segregation energies count from there. Whether the guest would dissolve or precipitate isn't tested.", "known_errors": "In our tests on 6 cases in conducting compounds, twice the area moved the lowest segregation energy by 0.03 eV on average (3% of the mean size, and at most 0.05 eV), and the change in the work of separation by 0.02 eV on average (2% of the mean size, and at most 0.03 eV). Harder searches on other potentials found a form over 0.05 eV lower, in the bulk or at the boundary, in 1 of 20 random cases, and on the faces in 1 of 20. The wider cells were of NiAl, RuAl and TiN, the searches were in those, ZrN and TaN, and neither had a silicide or an antisite. In MoSi2 and WSi2 a defect's energy can converge slowly with the cell's size. So a weak binding's sign may differ at a lower coverage. ", "lab_check": "Too few measurements could be compared to pass or fail our segregation energies in conducting compounds. Against the only one, a loosely measured free energy in NiAl, r²SCAN bound the guest too strongly, by 438% of the measured size.", "clean_boundary": {"method": "r²SCAN", "crystal": "C11b", "disorientation_deg": 78.16, "energy_J_m2": 0.89, "excess_volume_A": 0.03, "work_of_separation_J_m2": 4.23, "roomiest_hole_radius_A": 1.75, "roomiest_hole_radius_in_the_bulk_A": 1.74, "repeat_in_coincidence_cells": 1, "found_by": "A search of 1,704 trials on interatomic potentials, ranked by the learned PET-MAD, varied the grains' slide, the boundary's number of atoms and its repeat, at the crystal's composition. r²SCAN relaxed the lowest candidates, and this is the lowest of those that ended soundly, or the simplest that ties with it."}, "in_the_perfect_crystal": [{"form": "in place of Si", "r²SCAN": {"site_without_the_guest": {"neighbours": "9 Si at a mean 2.88 Å and 5 W at a mean 2.61 Å", "Voronoi_volume_A3": 13.4}, "guest_to_neighbours_A": {"Si": [2.6, 2.65, 2.65, 2.65, 2.65, 3.18, 3.18, 3.18, 3.18], "W": [2.63, 2.66, 2.66, 2.66, 2.67]}, "guest_Voronoi_volume_A3": 13.9, "largest_move_of_the_host_A": 0.05, "guest_Bader_charge_e": 1.33}}], "at_the_boundary": [{"form": "in place of Si, on the plane", "such_places_per_nm2": 5.02, "r²SCAN": {"site_without_the_guest": {"neighbours": "6 Si at a mean 2.82 Å and 6 W at a mean 2.62 Å", "Voronoi_volume_A3": 13.5}, "guest_to_neighbours_A": {"Si": [2.58, 2.58, 2.71, 2.71, 3.01, 3.01, 3.17, 3.18], "W": [2.68, 2.68, 2.68, 2.68, 2.79, 2.79]}, "guest_Voronoi_volume_A3": 14.1, "largest_move_of_the_host_A": 0.12, "guest_Bader_charge_e": 1.27, "segregation_energy_eV": -1.67}}, {"form": "in place of Si, 2.0 Å from the plane", "such_places_per_nm2": 10.05, "r²SCAN": {"site_without_the_guest": {"neighbours": "9 Si at a mean 2.89 Å and 5 W at a mean 2.62 Å", "Voronoi_volume_A3": 13.5}, "guest_to_neighbours_A": {"Si": [2.61, 2.61, 2.61, 2.68, 2.68, 3.15, 3.17, 3.17, 3.23], "W": [2.65, 2.65, 2.68, 2.69, 2.69]}, "guest_Voronoi_volume_A3": 13.9, "largest_move_of_the_host_A": 0.08, "guest_Bader_charge_e": 1.31, "segregation_energy_eV": -0.73}}, {"form": "in place of Si, on the plane", "such_places_per_nm2": 5.02, "r²SCAN": {"site_without_the_guest": {"neighbours": "4 W at a mean 2.62 Å and 10 Si at a mean 2.86 Å", "Voronoi_volume_A3": 13.6}, "guest_to_neighbours_A": {"Si": [2.65, 2.65, 2.65, 2.66, 2.67, 2.67, 3.18, 3.18, 3.18, 3.18], "W": [2.66, 2.66, 2.67, 2.67]}, "guest_Voronoi_volume_A3": 14.0, "largest_move_of_the_host_A": 0.09, "guest_Bader_charge_e": 1.29, "segregation_energy_eV": -0.44}}, {"form": "in place of Si, 2.0 Å from the plane", "such_places_per_nm2": 10.05, "r²SCAN": {"site_without_the_guest": {"neighbours": "9 Si at a mean 2.88 Å and 5 W at a mean 2.61 Å", "Voronoi_volume_A3": 13.5}, "guest_to_neighbours_A": {"Si": [2.59, 2.63, 2.63, 2.68, 2.68, 3.13, 3.18, 3.18, 3.23], "W": [2.65, 2.65, 2.65, 2.7, 2.7]}, "guest_Voronoi_volume_A3": 13.9, "largest_move_of_the_host_A": 0.09, "guest_Bader_charge_e": 1.32, "segregation_energy_eV": -0.38}}], "lowest_form": {"segregation_energy_eV": {"r²SCAN": -1.67, "PBEsol": -1.57, "RPBE": -1.49}, "agreement": "The methods agree on the sign. In r²SCAN, PBEsol and RPBE the boundary binds the guest. They span 0.18 eV, or 11% of the largest."}, "cohesion": {"method": "The cell is parted at the weakest cut that was found for the clean boundary (others may be as weak) by 13 Å of vacuum, with a dipole correction, and relaxed. The change in the work of separation is the guest's energy on the faces less that in its lowest form at the boundary (Rice and Wang's measure), so a positive one strengthens it and a negative one embrittles it. This is ideal brittle parting, with no plasticity, and it matters only as far as the guest gathers there. r²SCAN relaxed 3 of the potential's forms on the faces.", "lab_check": "Too few measurements could be compared to pass or fail our changes to cohesion in conducting compounds. r²SCAN had the right sign for 0 of 2 guests that mechanical tests find to strengthen NiAl's boundaries, or for 2 of 2 with the guest left where the cut finds it. No other compound was checked.", "with_the_guest_in_its_lowest_form_on_or_just_under_either_face": {"form": "in place of Si, in the outermost plane of a face that ends in Si and W", "r²SCAN": {"site_without_the_guest": {"neighbours": "4 W at a mean 2.62 Å and 5 Si at a mean 2.90 Å"}, "guest_off_that_site_A": 0.41, "guest_to_neighbours_A": {"Si": [2.6, 2.6, 2.91, 2.97, 2.97, 2.98], "W": [2.75, 2.75, 2.85, 2.86]}, "largest_move_of_the_host_A": 0.29, "guest_Bader_charge_e": 1.25, "change_in_work_function_eV": -0.12, "segregation_energy_eV": -1.65}, "change_in_work_of_separation_eV_per_guest": {"r²SCAN": 0.01, "PBEsol": 0.08, "RPBE": 0.01}, "at_this_coverage": {"r²SCAN": {"J_m2": 0.0, "percent_of_the_clean_work": 0.0}}, "agreement": "In PBEsol it raises the work of separation of the boundary. In r²SCAN and RPBE the value is within 0.05 eV of zero. They span 0.07 eV, or 88% of the largest."}, "with_the_guest_left_where_that_cut_finds_it": "the same form"}, "structure": {"about": "The lowest form at the boundary, relaxed in r²SCAN, in Å, from the guest outwards. The boundary is normal to z.", "cell": [[8.029, -6.199, 0.0], [8.029, 6.199, 0.0], [0.0, 0.0, 28.349]], "atoms": "Ti 0.00 0.00 0.00; Si -1.68 1.95 0.00; Si 1.69 1.95 0.00; W -1.64 0.22 2.10; W -1.64 0.22 -2.10; W 1.64 0.22 -2.10; W 1.64 0.22 2.10; Si 0.00 -1.82 -2.00; Si 0.00 -1.82 2.01; W -1.61 -2.28 0.00; W 1.61 -2.28 0.00; Si 0.00 2.24 -2.01; Si 0.00 2.24 2.01; Si -3.16 -0.25 0.00; Si 3.17 -0.25 0.00; W 0.00 3.94 0.00; Si 0.00 0.63 4.07; Si 0.00 0.63 -4.07; Si -3.21 -1.85 2.04; Si -3.21 -1.85 -2.04; Si 3.21 -1.85 -2.04; Si 3.21 -1.85 2.04; Si 0.00 -4.33 0.00; Si -3.23 2.28 2.05; Si -3.23 2.28 -2.05; Si 3.23 2.28 -2.05; Si 3.23 2.28 2.05; Si -1.61 -1.44 4.08; Si -1.61 -1.44 -4.08; Si 1.61 -1.44 -4.08; Si 1.61 -1.44 4.08; Si -1.60 -3.93 -2.03; Si 1.60 -3.93 -2.03; Si -1.60 -3.93 2.03; Si 1.60 -3.93 2.03; Si -1.60 4.36 -2.03; Si -1.60 4.36 2.03; Si 1.60 4.36 -2.03; Si 1.60 4.36 2.03; W -1.60 2.70 4.05; W -1.60 2.70 -4.05; W 1.61 2.70 -4.05; W 1.61 2.70 4.06; Si -4.83 1.87 0.00; Si 4.83 1.87 0.00; Si -3.22 0.65 4.06; Si -3.22 0.64 -4.06; Si 3.22 0.64 4.06; Si 3.22 0.64 -4.06; W -4.82 0.22 2.04; W -4.82 0.22 -2.04; W 4.82 0.22 -2.04; W 4.82 0.22 2.04; W -4.81 -2.26 0.00; W 4.81 -2.26 0.00; W 0.00 -3.49 4.05; W 0.00 -3.49 -4.05; W 0.00 -1.01 -6.09; W 0.00 -1.01 6.09; W -3.21 -3.50 -4.07; W -3.21 -3.50 4.07; W 3.21 -3.50 -4.07; W 3.21 -3.50 4.07; Si 0.00 4.75 -4.07; Si 0.00 4.75 4.07; W 0.00 -5.98 -2.06; W 0.00 -5.98 2.06; Si -1.61 1.05 -6.09; Si -1.61 1.05 6.09; Si 1.61 1.05 -6.09; Si 1.61 1.05 6.09; Si -6.42 -0.24 0.00; Si 6.42 -0.24 0.00; Si -4.82 -1.44 -4.07; Si -4.82 -1.44 4.07; Si 4.82 -1.44 -4.07; Si 4.82 -1.44 4.07; Si 0.00 3.13 6.07; Si 0.00 3.13 -6.07; W -3.21 -1.01 -6.09; W -3.21 -1.01 6.09; W 3.22 -1.01 -6.09; W 3.22 -1.01 6.09; Si -1.60 -3.07 6.07; Si -1.60 -3.07 -6.07; Si 1.60 -3.07 -6.07; Si 1.61 -3.07 6.07; Si -3.21 3.13 6.07; Si -3.21 3.13 -6.07; Si 3.21 3.13 6.07; Si 3.21 3.13 -6.07; Si -6.42 0.64 4.05; Si -6.42 0.64 -4.05; Si 6.42 0.64 -4.05; Si 6.42 0.64 4.05; Si -4.82 1.05 6.09; Si -4.82 1.05 -6.09; Si 4.82 1.05 -6.09; Si 4.82 1.05 6.09; Si 0.00 -5.15 -6.09; Si 0.00 -5.15 6.09; W 0.00 1.48 -8.10; W 0.00 1.48 8.10; Si -1.61 -0.57 8.10; Si -1.61 -0.57 -8.10; Si 1.61 -0.57 8.10; Si 1.61 -0.57 -8.10; Si 0.00 -2.66 -8.12; Si 0.00 -2.65 8.12; W -3.21 1.48 -8.10; W -3.21 1.48 8.10; W 3.21 1.48 8.10; W 3.21 1.48 -8.10; W -6.42 -1.01 6.08; W -6.42 -1.01 -6.08; W 6.42 -1.01 -6.08; W 6.42 -1.01 6.08; Si -1.60 3.54 -8.11; Si 1.61 3.54 -8.11; Si -1.60 3.54 8.11; Si 1.61 3.54 8.11; Si -3.21 -2.65 8.12; Si -3.21 -2.65 -8.12; Si 3.21 -2.65 8.12; Si 3.21 -2.65 -8.12; Si -4.82 -0.58 8.10; Si -4.82 -0.58 -8.10; Si 4.82 -0.58 8.10; Si 4.82 -0.58 -8.10; W -1.60 -4.72 8.10; W 1.61 -4.72 -8.10; W -1.60 -4.72 -8.10; W 1.61 -4.72 8.10; Si 0.00 5.62 -8.09; Si 0.00 5.62 8.09; Si 0.00 -0.17 10.13; Si 0.00 -0.17 -10.13; Si -1.61 1.92 10.11; Si -1.60 1.92 -10.11; Si 1.61 1.92 -10.11; Si 1.61 1.92 10.11; W -1.61 -2.22 10.13; W -1.61 -2.22 -10.13; W 1.61 -2.22 -10.13; W 1.61 -2.22 10.13; Si -3.21 -0.17 10.13; Si -3.21 -0.17 -10.13; Si 3.21 -0.17 10.13; Si 3.21 -0.17 -10.13; W 0.00 3.98 -10.12; W 0.00 3.98 10.12; Si 0.00 -4.28 10.12; Si 0.00 -4.28 -10.12; Si -4.82 1.92 10.11; Si -4.82 1.92 -10.11; Si 4.82 1.92 -10.11; Si 4.82 1.92 10.12; W -4.82 -2.22 -10.13; W -4.82 -2.22 10.13; W 4.82 -2.22 -10.13; W 4.82 -2.22 10.13; Si -6.42 -0.17 -10.13; Si -6.42 -0.17 10.13; Si 6.42 -0.17 10.13; Si 6.42 -0.17 -10.13; W -1.61 0.26 12.13; W 1.61 0.26 -12.13; W 1.61 0.26 12.13; W -1.61 0.26 -12.13; Si 0.00 -1.79 12.15; Si 0.00 -1.79 -12.15; Si 0.00 2.32 12.15; Si 0.00 2.32 -12.15; Si -3.21 -1.79 12.15; Si -3.21 -1.79 -12.15; Si 3.21 -1.79 12.15; Si 3.21 -1.79 -12.15; Si -3.21 2.32 12.15; Si -3.21 2.32 -12.15; Si 3.21 2.32 12.15; Si 3.21 2.32 -12.15; Si -1.61 -3.88 12.15; Si 1.61 -3.88 12.15; Si -1.60 -3.88 -12.15; Si 1.61 -3.88 -12.15; Si -1.60 4.41 12.15; Si 1.61 4.41 12.15; Si 1.61 4.41 -12.15; Si -1.60 4.41 -12.15; W -4.82 0.26 -12.13; W -4.82 0.26 12.13; W 4.82 0.26 12.13; W 4.82 0.26 -12.13; W 0.00 -5.94 12.13; W 0.00 -5.94 -12.13; Si 0.00 0.73 14.17; Si -1.60 -1.40 14.17; Si 1.61 -1.40 14.17; W -1.60 2.75 14.17; W 1.61 2.75 14.17; Si -3.21 0.73 14.17; Si 3.21 0.73 14.17; W 0.00 -3.45 14.17; W -3.21 -3.45 14.17; W 3.21 -3.45 14.17; Si 0.00 4.79 14.17; Si -4.82 -1.40 14.17; Si 4.82 -1.40 14.17; Si -6.42 0.73 14.17; Si 6.42 0.73 14.17"}, "run_times": ["relaxations with the learned potential PET-MAD, which propose the guest's sites, 3 runs (81 to 210 atoms): 40 to 181 s each on 16 vCPUs (AMD EPYC, Intel Xeon).", "r²SCAN relaxation, 14 runs (81 to 210 atoms): 48 to 1,289 s each on 8 vCPUs (AMD EPYC, Intel Xeon).", "r²SCAN single point, with a search for lower electronic states, in the DFT code, 4 runs (81 atoms): 205 to 315 s each on 8 vCPUs (AMD EPYC).", "PBEsol stresses of the perfect crystal, for its lattice, in the DFT code (3 atoms): 22 s on 16 vCPUs (AMD EPYC).", "PBEsol single point, with a search for lower electronic states, in the DFT code, 4 runs (81 atoms): 87 to 376 s each on 8 vCPUs (AMD EPYC, Intel Xeon).", "RPBE stresses of the perfect crystal, for its lattice, in the DFT code (3 atoms): 25 s on 16 vCPUs (AMD EPYC).", "RPBE single point, with a search for lower electronic states, in the DFT code, 4 runs (81 atoms): 119 to 217 s each on 8 vCPUs (AMD EPYC, Intel Xeon).", "r²SCAN single point, with a search for lower electronic states, in the DFT code, 6 runs (210 atoms): 607 to 1,358 s each on 16 vCPUs (AMD EPYC, AMD EPYC 9755, Intel Xeon).", "PBEsol single point, with a search for lower electronic states, in the DFT code, 2 runs (210 atoms): 364 to 811 s each on 16 vCPUs (AMD EPYC).", "PBEsol single point, with a search for lower electronic states, in the DFT code, 4 runs (210 to 432 atoms): 21 to 29 s each on one H100.", "RPBE single point, with a search for lower electronic states, in the DFT code, 2 runs (210 atoms): 293 to 1,101 s each on 16 vCPUs (AMD EPYC, Intel Xeon).", "RPBE single point, with a search for lower electronic states, in the DFT code, 4 runs (210 to 432 atoms): 21 to 31 s each on one H100.", "r²SCAN single point, with a search for lower electronic states, in the DFT code (210 atoms): 44 s on one H200.", "r²SCAN relaxation (432 atoms): 16 s on one H100.", "r²SCAN single point, with a search for lower electronic states, in the DFT code, 2 runs (432 atoms): 45 to 55 s each on one H100."]}